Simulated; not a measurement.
{"material": "amorphous Ta₅₃Nb₄₇ oxide", "family": "amorphous high-κ oxides", "design": {"base": "Ta", "second": "Nb", "second_percent": 47, "third": null, "third_percent": 0, "fourth": null, "fourth_percent": 0, "nitrogen": 0}, "nominal_atomic_percent": {"Nb": 13.43, "O": 71.43, "Ta": 15.14}, "method": "One cell of this glass, which learned potentials quenched from the melt and DFT then relaxed. One cell's values scatter about the glass's. Springs kept the hot anions from pairing. So fast a quench leaves more disorder than a real glass has, and the composition may really crystallise or unmix. VASP then calculated the cells in r²SCAN+rVV10 at one k-point, without spin. A learned potential proposes how the ions follow a strain or a field, and directions in which it slides are pinned. That can leave one cell's modulus a fifth too high. The moduli are Voigt's averages, an upper bound. Neighbours are counted within 1.32 times the cation's usual distance to its three nearest anions, and their means are over the cations. The mean bond length averages each kind of bond's median. The formation energy is from the elements' crystals and molecules, with no correction. The electrons' responses are plain r²SCAN's. The spectrum is of independent electrons on a finer mesh, with the empty bands raised by HSE06's shift. Tauc's line is fitted where α is 30,000 to 200,000 per cm, and no gap is given where it ends well below the cells' lowest transitions. The index is at 633 nm, from ε∞ in a finite field, with that spectrum's dispersion.", "check_against_measurements": {"summary": "Against measurements on dense films and bulk glasses of oxides and oxynitrides, this method's mean error, and its root-mean-square error in a change, were: density 1% low and 5% (45 cases); Young's modulus 18% low and 21% (29 cases); index 1% high and 3% (34 cases); dielectric constant κ 3% low and 37% (76 cases); Tauc gap 13% low and 23% (31 cases, and 1 with no value). Over amorphous materials of all sorts, they were 1% high and 2% for 50 bond lengths, and 1% high and 13% for 53 coordination numbers. No formation energy or thermal conductivity was compared.", "properties": {"density": {"bar": "met", "least_change_taken_as_resolved": "12%"}, "Young's modulus": {"bar": "missed, with an error in a change of 21% (23% among films), against a bar of 11% and 64% for predicting no change", "least_change_taken_as_resolved": "26%"}, "refractive index": {"bar": "missed, with an error in a change of 4.1% among films, against a bar of 3.5% and 19% for predicting no change", "least_change_taken_as_resolved": "7%"}, "dielectric constant κ": {"bar": "missed, with an error in a change of 37% (45% among films), against a bar of 15% and 90% for predicting no change", "least_change_taken_as_resolved": "57%"}, "Tauc gap": {"bar": "missed, with an error in a change of 23%, against a bar of 9% and 39% for predicting no change", "least_change_taken_as_resolved": "26%"}, "mean bond length": {"bar": "missed, with an error in a change of 2.7% among films, against a bar of 2% and 22% for predicting no change", "least_change_taken_as_resolved": "4%"}, "mean coordination number": {"bar": "missed, with an error in a change of 13% (15% among films), against a bar of 10% and 69% for predicting no change", "least_change_taken_as_resolved": "17%"}}}, "atoms_in_the_cell": {"Nb": 13, "O": 70, "Ta": 15}, "density_g_per_cm3": 6.008, "youngs_modulus_gpa": 86.652, "mean_coordination": 5.571, "mean_bond_length_angstrom": 1.95, "formation_energy_ev_per_atom": -2.945, "static_dielectric_constant": 23.391, "refractive_index": 2.154, "tauc_gap_ev": 4.25, "bulk_modulus_gpa": 69.664, "shear_modulus_gpa": 33.516, "electronic_dielectric_constant": 4.416, "hse06_gap_between_levels_at_gamma_ev": 4.166, "failures": [], "structure_from_the_learned_potential": {"cubic_cell_side_angstrom": 11.285, "positions_angstrom": {"Nb": [[11.089, 9.28, 6.28], [8.992, 11.106, 10.901], [5.923, 8.618, 0.259], [4.67, 6.861, 6.131], [4.488, 5.363, 1.048], [4.371, 1.05, 9.947], [1.549, 5.472, 10.098], [4.362, 3.723, 7.57], [7.744, 2.28, 8.391], [5.603, 9.249, 3.89], [2.022, 8.458, 4.088], [10.065, 4.393, 0.814], [3.269, 4.565, 4.153]], "O": [[7.578, 9.747, 7.345], [8.261, 7.551, 9.244], [4.745, 5.54, 7.536], [0.308, 4.284, 10.737], [6.873, 10.193, 4.776], [10.335, 8.952, 10.252], [10.232, 8.725, 4.399], [6.109, 3.218, 7.508], [1.587, 3.78, 4.383], [5.895, 1.13, 10.957], [4.137, 3.101, 3.373], [1.516, 9.955, 11.025], [1.521, 0.462, 2.039], [3.075, 4.985, 11.051], [9.316, 0.711, 3.335], [9.673, 8.264, 6.938], [6.234, 8.738, 2.289], [2.425, 9.259, 2.441], [4.725, 10.805, 3.162], [1.317, 9.88, 4.983], [2.773, 5.837, 5.657], [8.825, 3.544, 7.613], [7.828, 9.636, 11.188], [1.154, 7.083, 10.988], [5.798, 1.269, 5.308], [9.876, 7.965, 1.538], [0.268, 1.26, 4.211], [0.903, 7.196, 3.321], [3.148, 0.945, 4.561], [2.875, 8.483, 9.38], [7.28, 7.253, 0.404], [8.237, 1.099, 0.634], [8.246, 6.843, 3.253], [7.472, 2.983, 10.028], [0.929, 7.603, 5.955], [5.843, 7.788, 7.433], [3.25, 5.517, 2.52], [10.528, 5.375, 2.183], [0.754, 6.862, 8.63], [3.369, 7.897, 7.034], [6.184, 1.88, 2.361], [9.572, 5.893, 10.969], [3.491, 3.216, 6.011], [8.138, 1.119, 6.358], [8.881, 0.762, 9.286], [5.964, 5.462, 2.348], [4.731, 7.077, 0.401], [3.199, 0.941, 0.101], [5.435, 3.839, 0.41], [1.298, 1.655, 6.888], [10.852, 2.625, 1.496], [8.111, 6.079, 6.733], [5.649, 8.868, 9.705], [10.399, 11.023, 6.122], [9.92, 2.97, 5.285], [7.799, 4.438, 4.672], [10.493, 11.118, 0.812], [2.301, 4.921, 8.317], [10.096, 5.896, 4.759], [3.905, 2.66, 9.1], [6.238, 0.825, 8.237], [6.254, 7.473, 4.921], [3.87, 10.845, 8.987], [11.129, 4.932, 6.826], [0.635, 9.465, 8.011], [4.882, 10.168, 6.74], [5.039, 5.322, 4.858], [3.928, 8.159, 4.482], [4.421, 9.848, 0.602], [8.304, 3.745, 1.192]], "Ta": [[6.852, 5.851, 3.923], [6.844, 2.552, 0.722], [1.76, 1.997, 5.244], [0.931, 8.619, 9.718], [9.302, 4.702, 5.975], [1.291, 6.023, 6.976], [6.525, 11.123, 6.634], [4.33, 9.059, 8.314], [11.002, 0.984, 2.255], [7.891, 7.816, 7.522], [4.881, 1.34, 3.765], [9.044, 7.684, 11.152], [9.614, 1.148, 5.135], [10.191, 7.229, 3.342], [2.675, 10.544, 1.021]]}}, "structure_relaxed_by_dft": {"cubic_cell_side_angstrom": 11.17, "positions_angstrom": {"Nb": [[0.035, 9.298, 6.449], [9.043, 10.845, 10.709], [5.879, 8.537, 0.143], [4.547, 6.87, 6.025], [4.609, 5.29, 1.058], [4.319, 1.026, 9.869], [1.582, 5.352, 10.048], [4.256, 3.754, 7.579], [7.661, 2.3, 8.297], [5.235, 9.171, 3.703], [1.671, 8.37, 3.992], [9.965, 4.248, 0.74], [3.228, 4.45, 4.135]], "O": [[7.433, 9.689, 6.811], [8.225, 7.523, 8.912], [4.693, 5.543, 7.462], [0.359, 4.111, 10.591], [6.2, 10.571, 4.448], [10.216, 8.957, 10.165], [10.767, 8.736, 3.881], [6.022, 3.232, 7.598], [1.579, 3.619, 4.31], [5.846, 1.026, 10.896], [4.145, 2.933, 3.449], [1.589, 9.889, 11.074], [1.561, 0.548, 2.164], [3.106, 4.923, 10.973], [9.179, 0.648, 3.375], [9.602, 8.204, 6.613], [6.046, 8.699, 2.181], [2.184, 9.094, 2.383], [4.244, 10.701, 2.811], [1.439, 9.835, 5.269], [2.727, 5.736, 5.6], [8.661, 3.653, 7.527], [7.753, 9.494, 11.04], [1.088, 6.955, 11.022], [5.645, 1.561, 5.449], [9.792, 7.729, 1.369], [0.258, 1.162, 4.277], [1.023, 6.767, 3.304], [3.214, 0.769, 4.744], [2.912, 8.293, 9.449], [7.225, 7.1, 0.3], [8.268, 0.987, 0.611], [8.245, 7.013, 3.398], [7.494, 2.872, 9.993], [0.84, 7.5, 5.915], [5.713, 7.785, 7.283], [3.326, 5.354, 2.487], [10.431, 5.295, 2.071], [0.802, 6.795, 8.633], [3.202, 7.783, 7.026], [6.199, 1.688, 2.428], [9.471, 5.706, 10.708], [3.407, 3.181, 6.024], [8.016, 1.188, 6.352], [8.837, 0.688, 9.171], [6.008, 5.599, 2.376], [4.74, 6.984, 0.267], [3.196, 1.003, 0.185], [5.48, 3.73, 0.506], [1.213, 1.607, 6.91], [10.744, 2.554, 1.526], [7.792, 6.133, 6.21], [5.674, 8.889, 9.479], [10.211, 10.872, 6.188], [9.872, 2.958, 5.257], [7.806, 4.345, 4.444], [10.472, 10.925, 0.852], [2.318, 4.813, 8.26], [10.068, 5.843, 4.664], [3.836, 2.661, 9.103], [6.11, 0.81, 8.233], [6.06, 7.651, 4.789], [3.678, 10.744, 8.912], [10.96, 4.931, 6.838], [0.75, 9.434, 8.14], [4.708, 10.143, 6.695], [5.028, 5.336, 4.817], [3.666, 8.125, 4.423], [4.378, 9.719, 0.452], [8.238, 3.656, 1.234]], "Ta": [[6.879, 5.903, 4.007], [6.875, 2.346, 0.778], [1.804, 1.873, 5.289], [1.032, 8.529, 9.891], [9.222, 4.658, 5.841], [1.279, 5.985, 6.96], [6.282, 0.008, 6.527], [4.218, 8.985, 8.24], [10.885, 0.911, 2.289], [7.833, 7.839, 7.166], [4.89, 1.195, 3.804], [8.935, 7.503, 10.851], [9.534, 1.117, 5.145], [10.21, 7.071, 3.147], [2.799, 10.553, 1.214]]}}, "run_times": ["melt and quench on the learned potential PET-MAD-S 1.6, 6 runs (98 atoms): 6,275 to 8,030 s each on 4 vCPUs (AMD EPYC).", "r²SCAN+rVV10 relaxation in VASP, 6 runs (98 atoms): 383 to 1,455 s each on 16 vCPUs (AMD EPYC, Intel Xeon).", "r²SCAN response to a field in VASP, 4 runs (98 atoms): 1,919 to 2,686 s each on 16 vCPUs (AMD EPYC, Intel Xeon).", "r²SCAN+rVV10 force constants in VASP, 4 runs (98 atoms): 536 to 1,220 s each on 16 vCPUs (AMD EPYC, Intel Xeon).", "r²SCAN+rVV10 elastic constants in VASP, 6 runs (98 atoms): 798 to 1,574 s each on 16 vCPUs (AMD EPYC, Intel Xeon).", "HSE06 levels in VASP, 4 runs (98 atoms): 212 to 529 s each on 16 vCPUs (AMD EPYC, Intel Xeon).", "r²SCAN optical spectrum in VASP, 4 runs (98 atoms): 709 to 977 s each on 16 vCPUs (AMD EPYC).", "r²SCAN response to a field in VASP (again, by damped steps, as the Born charges had missed their sum rule) (98 atoms): 2,412 s on 16 vCPUs (Intel Xeon)."]}